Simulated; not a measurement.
{"material": "amorphous SiO₂/largely crystalline HfO₂ with an oxide layer of 75% Nb and 25% La", "family": "dipole layers between amorphous silica and largely crystalline hafnia", "design": {"dopant": "Nb", "codopant": "La", "share": 25}, "added_cations_1e14_per_cm2": {"La": 1.81, "Nb": 5.44}, "method": "Learned potentials made this structure. NEP89 quenched the two films, and PET-MAD relaxed them, and then, with every mass set to 25 u, melted the middle of the stack at 5000 K, held it at 3200 K for 4.5 ps, cooled it to 1400 K in 9 ps and then to 100 K, and relaxed it. r²SCAN at 500 eV (PAW, Γ point, dipole correction) then relaxed it for up to 12 steps, towards 0.12 eV/Å. Atoms tagged 0 stayed where the potentials put them, and those tagged 2 moved as one body. The undoped stacks' and crystalline oxides' values were calculated beforehand in the DFT code, with the same PAW files. A threshold shift is the vacuum step of a blank, which is the same stack with a layer of HfO₂, less this stack's.", "check_against_measurements": "This method missed its check: for six elements, differences between mean shifts were 0.32 V off, where 0.25 was allowed and predicting no change gives 0.44. That supports a large change's direction, and not its size. The other quantities are unchecked. No measured shift was compared for Nb.", "limits": "There is no silicon channel, gate metal or fixed charge, and the layer was put at the interface by hand. The potentials have no explicit long-range electrostatics. PET-MAD's energies favour large dipoles more than r²SCAN's do, so it probably exaggerates differences between layers. The slab's free faces can set its gap. The melt's height is fixed by an assumed volume for each oxide, which the added thickness mostly repeats.", "note": "This is one small glass. Its step scatters from glass to glass by 0.6 to 1.2 V, depending on the layer, so only the mean of many is a prediction. A state's shares are as the DFT code divides it among the atoms, and another division would give other shares.", "zero_of_the_shifts": "The blank only adds HfO₂ to HfO₂, which should shift nothing, yet its vacuum step lies 0.26 ± 0.05 V from that of the stack with no layer, for an unknown cause. So the zero of these shifts is unsure by about that much, and those from the blank were mostly more negative than the measured ones. This layer's mean shift is negative from the blank and positive from the stack with no layer, so the calculation doesn't show which way it moves a threshold.", "threshold_shift_of_all_cells_V": {"mean": -0.256, "standard_error": 0.071, "cells": 127, "mean_from_the_stack_with_no_layer": 0.009}, "r2SCAN": {"vacuum_step_hafnia_less_silica_eV": -0.929, "slab_gap_eV": 3.229, "highest_filled_state_shares": {"O": 0.94, "Si": 0.0, "Hf": 0.04, "Nb": 0.0, "La": 0.01}, "lowest_empty_state_shares": {"O": 0.33, "Si": 0.03, "Hf": 0.0, "Nb": 0.64, "La": 0.0}, "threshold_shift_V": -0.087, "largest_force_left_eV_per_angstrom": 0.089, "dopants": {"La": {"effective_coordination_number": 3.46, "oxygen_bond_angstrom": 2.286, "share_of_its_oxygens_on_Si": 0.29, "share_of_its_oxygens_on_Hf": 0.43}, "Nb": {"effective_coordination_number": 5.27, "oxygen_bond_angstrom": 1.962, "share_of_its_oxygens_on_Si": 0.31, "share_of_its_oxygens_on_Hf": 0.62}}, "Si_O_Si_bridges": 43, "oxygens_on_one_Si": 11, "O_O_bonds": 0}, "structure_from_the_learned_potentials": {"cell_angstrom": [10.5, 10.5, 30.0], "elements": "O Si O O O Si Si Si Si O O Si O O O O Si O O O O O O Si O Si O O O O O Si O O O O Si O O Si O O Si O Si Si O O O Si Si Si Si O Si Si O Si O O O Si Si O O O O O O O O O O Hf O O O Hf Hf Hf O O O Hf O O O O Hf Hf Hf Hf O Hf Hf O O O O O Hf Hf O O O Hf Hf Hf O O O O O O O Hf O O O O O O O Hf O O Hf Hf Hf O O Hf O O O O Hf O O O O O O Hf O Nb O La Nb O O O O O O Nb O O O La O O Nb O O O O Nb O Nb", "tags": "10011101111111000001100011010111011110101011100001010001110100000111000122221112212121111111212211222121222122221112111221121212211122112211221211111111111111111111111111", "positions_angstrom": [[6.329, 9.705, 12.659], [4.524, 10.298, 6.052], [1.972, 4.996, 6.598], [2.987, 10.497, 9.849], [1.613, 4.189, 10.812], [4.178, 2.419, 12.375], [3.104, 3.962, 7.168], [9.333, 4.216, 13.803], [7.416, 8.742, 13.46], [1.21, 8.138, 10.506], [8.69, 5.166, 12.637], [2.431, 7.4, 11.377], [6.365, 0.941, 10.632], [7.537, 3.259, 10.671], [4.598, 0.019, 7.69], [3.506, 0.895, 5.388], [0.924, 6.164, 7.063], [7.426, 4.479, 6.445], [9.435, 8.549, 8.762], [0.067, 3.436, 13.0], [8.818, 9.459, 13.852], [1.912, 10.171, 6.993], [0.801, 6.593, 8.632], [9.848, 1.529, 6.396], [1.796, 7.062, 12.835], [8.288, 6.32, 11.613], [3.828, 8.836, 5.828], [8.146, 3.307, 14.456], [4.62, 3.964, 6.501], [2.246, 1.979, 12.101], [3.225, 6.149, 10.72], [10.449, 7.552, 9.628], [3.237, 8.404, 8.346], [8.444, 1.379, 12.209], [4.006, 2.836, 13.944], [3.121, 7.817, 14.998], [5.534, 10.269, 11.365], [7.57, 10.186, 7.645], [5.936, 2.427, 12.628], [2.565, 8.672, 6.872], [0.355, 10.494, 11.609], [9.697, 3.078, 6.803], [7.092, 2.041, 11.558], [7.646, 7.535, 12.433], [1.867, 8.156, 14.063], [2.15, 1.126, 6.272], [9.974, 0.565, 7.709], [9.91, 5.659, 6.679], [6.497, 2.114, 7.032], [3.105, 4.579, 10.282], [7.138, 0.727, 6.462], [9.636, 0.956, 11.159], [8.919, 4.444, 7.151], [8.658, 4.427, 8.769], [4.135, 9.626, 8.975], [7.32, 4.467, 9.66], [5.291, 9.3, 10.065], [0.958, 3.024, 11.72], [6.092, 4.233, 8.647], [3.377, 8.69, 11.601], [2.488, 2.455, 7.167], [8.942, 10.105, 8.527], [6.124, 3.7, 7.104], [1.508, 7.546, 6.389], [8.492, 1.073, 5.617], [7.167, 5.8, 10.546], [8.814, 0.232, 9.988], [9.548, 6.779, 10.708], [3.309, 4.565, 8.633], [6.03, 0.002, 5.516], [0.724, 1.404, 5.539], [4.097, 3.551, 11.142], [3.627, 2.734, 22.794], [5.377, 3.851, 23.075], [0.13, 5.261, 22.593], [5.37, 5.222, 24.544], [3.572, 4.174, 19.054], [7.262, 0.221, 20.49], [7.16, 5.403, 20.474], [7.13, 1.268, 24.184], [7.128, 0.011, 22.602], [8.852, 4.184, 20.982], [1.876, 10.471, 24.556], [3.405, 6.902, 16.705], [7.124, 7.985, 22.785], [5.363, 6.652, 20.702], [1.94, 9.367, 20.845], [5.628, 1.426, 20.138], [3.769, 0.383, 20.466], [2.228, 0.309, 17.378], [10.495, 5.38, 20.489], [0.42, 4.709, 16.741], [3.615, 5.262, 22.593], [5.257, 3.029, 18.893], [8.88, 3.849, 23.078], [8.874, 5.224, 24.545], [1.953, 1.512, 20.807], [5.344, 4.101, 20.939], [8.882, 10.472, 24.554], [5.377, 10.472, 24.558], [5.374, 9.102, 23.085], [3.64, 5.551, 20.544], [3.624, 0.01, 22.601], [5.391, 10.475, 16.223], [0.129, 2.734, 22.795], [3.62, 6.513, 24.178], [1.878, 3.852, 23.081], [0.183, 0.402, 20.423], [0.129, 0.012, 22.597], [0.123, 7.986, 22.788], [5.381, 2.414, 24.604], [1.87, 7.665, 24.608], [0.455, 8.126, 14.879], [3.544, 7.016, 18.928], [0.446, 0.003, 16.256], [3.628, 1.265, 24.184], [4.079, 5.054, 16.183], [8.86, 6.632, 20.676], [0.915, 1.295, 18.636], [1.88, 2.414, 24.612], [5.375, 7.662, 24.606], [1.938, 3.298, 17.299], [0.412, 4.087, 18.953], [7.122, 6.515, 24.174], [6.786, 4.318, 18.805], [7.12, 5.26, 22.589], [5.338, 8.116, 19.29], [8.875, 9.102, 23.081], [0.129, 1.263, 24.185], [7.126, 6.95, 18.922], [9.136, 5.23, 17.561], [8.889, 8.041, 19.204], [7.131, 2.736, 22.791], [8.87, 7.664, 24.605], [5.416, 9.435, 20.948], [0.152, 6.968, 19.036], [1.873, 9.102, 23.082], [3.623, 7.985, 22.794], [1.866, 6.641, 20.709], [8.901, 1.279, 20.296], [1.874, 5.222, 24.555], [8.878, 2.415, 24.611], [8.71, 9.251, 20.89], [0.123, 6.516, 24.178], [9.841, 5.104, 15.037], [1.924, 2.948, 19.306], [5.616, 2.879, 16.908], [6.499, 1.855, 15.066], [3.174, 3.356, 15.7], [6.793, 8.28, 14.901], [8.831, 8.3, 16.996], [6.992, 9.547, 18.714], [2.125, 8.685, 17.51], [3.469, 1.663, 18.76], [1.612, 6.162, 16.986], [2.27, 10.369, 11.662], [10.439, 2.278, 10.693], [3.805, 9.653, 18.951], [1.713, 4.05, 15.003], [7.259, 5.465, 16.801], [5.37, 7.797, 17.186], [7.99, 0.077, 16.033], [6.643, 9.314, 16.604], [2.012, 9.679, 13.44], [0.096, 9.375, 19.12], [3.035, 1.379, 15.994], [4.245, 0.684, 12.04], [1.7, 8.088, 19.324], [1.888, 4.112, 20.962], [9.698, 9.339, 15.643]]}, "structure_after_r2SCAN": {"cell_angstrom": [10.5, 10.5, 30.0], "elements": "O Si O O O Si Si Si Si O O Si O O O O Si O O O O O O Si O Si O O O O O Si O O O O Si O O Si O O Si O Si Si O O O Si Si Si Si O Si Si O Si O O O Si Si O O O O O O O O O O Hf O O O Hf Hf Hf O O O Hf O O O O Hf Hf Hf Hf O Hf Hf O O O O O Hf Hf O O O Hf Hf Hf O O O O O O O Hf O O O O O O O Hf O O Hf Hf Hf O O Hf O O O O Hf O O O O O O Hf O Nb O La Nb O O O O O O Nb O O O La O O Nb O O O O Nb O Nb", "tags": "10011101111111000001100011010111011110101011100001010001110100000111000122221112212121111111212211222121222122221112111221121212211122112211221211111111111111111111111111", "positions_angstrom": [[6.342, 9.86, 12.614], [4.524, 10.298, 6.052], [1.972, 4.996, 6.598], [2.981, 10.527, 9.799], [1.593, 4.271, 10.776], [4.148, 2.492, 12.281], [3.104, 3.962, 7.168], [9.296, 4.327, 13.733], [7.467, 8.862, 13.311], [1.221, 8.213, 10.44], [8.611, 5.313, 12.626], [2.436, 7.468, 11.31], [6.342, 1.042, 10.543], [7.536, 3.378, 10.716], [4.598, 0.019, 7.69], [3.506, 0.895, 5.388], [0.924, 6.164, 7.063], [7.426, 4.479, 6.445], [9.435, 8.549, 8.762], [0.029, 3.552, 12.938], [8.898, 9.554, 13.633], [1.912, 10.171, 6.993], [0.801, 6.593, 8.632], [9.848, 1.529, 6.396], [1.749, 7.102, 12.734], [8.27, 6.418, 11.529], [3.828, 8.836, 5.828], [8.119, 3.416, 14.384], [4.62, 3.964, 6.501], [2.212, 2.055, 12.03], [3.231, 6.215, 10.664], [10.465, 7.574, 9.611], [3.237, 8.404, 8.346], [8.418, 1.445, 12.161], [3.979, 2.986, 13.808], [3.159, 7.873, 14.807], [5.531, 10.367, 11.306], [7.57, 10.186, 7.645], [5.903, 2.472, 12.56], [2.565, 8.672, 6.872], [0.351, 10.576, 11.538], [9.697, 3.078, 6.803], [7.074, 2.109, 11.506], [7.628, 7.703, 12.223], [1.851, 8.194, 13.952], [2.15, 1.126, 6.272], [9.974, 0.565, 7.709], [9.91, 5.659, 6.679], [6.497, 2.114, 7.032], [3.089, 4.644, 10.255], [7.138, 0.727, 6.462], [9.617, 1.022, 11.119], [8.919, 4.444, 7.151], [8.658, 4.427, 8.769], [4.135, 9.626, 8.975], [7.317, 4.523, 9.64], [5.313, 9.346, 10.048], [0.924, 3.105, 11.669], [6.092, 4.233, 8.647], [3.38, 8.749, 11.556], [2.488, 2.455, 7.167], [8.942, 10.105, 8.527], [6.124, 3.7, 7.104], [1.508, 7.546, 6.389], [8.492, 1.073, 5.617], [7.164, 5.899, 10.45], [8.793, 0.256, 9.974], [9.592, 6.777, 10.686], [3.309, 4.565, 8.633], [6.03, 0.002, 5.516], [0.724, 1.404, 5.539], [4.095, 3.61, 11.06], [3.693, 2.88, 22.535], [5.443, 3.996, 22.817], [0.197, 5.406, 22.335], [5.437, 5.367, 24.286], [3.604, 4.306, 18.812], [7.322, 0.376, 20.248], [7.216, 5.528, 20.197], [7.196, 1.413, 23.926], [7.194, 0.157, 22.344], [8.905, 4.322, 20.714], [1.942, 10.617, 24.298], [3.513, 7.002, 16.515], [7.191, 8.13, 22.527], [5.427, 6.788, 20.495], [2.022, 9.511, 20.564], [5.69, 1.56, 19.881], [3.828, 0.499, 20.211], [2.246, 0.454, 17.124], [10.535, 5.523, 20.239], [0.495, 4.867, 16.638], [3.682, 5.407, 22.335], [5.288, 3.174, 18.664], [8.947, 3.995, 22.82], [8.94, 5.37, 24.287], [1.981, 1.658, 20.592], [5.415, 4.238, 20.669], [8.949, 10.618, 24.296], [5.444, 10.618, 24.3], [5.441, 9.248, 22.827], [3.702, 5.693, 20.296], [3.69, 0.156, 22.343], [5.398, 10.53, 16.041], [0.196, 2.88, 22.537], [3.687, 6.658, 23.92], [1.944, 3.998, 22.823], [0.2, 0.519, 20.164], [0.195, 0.158, 22.339], [0.19, 8.132, 22.53], [5.447, 2.56, 24.346], [1.936, 7.811, 24.35], [0.457, 8.162, 14.789], [3.636, 7.156, 18.71], [0.454, 0.147, 16.011], [3.695, 1.411, 23.926], [4.192, 5.204, 15.968], [8.908, 6.776, 20.462], [0.958, 1.411, 18.414], [1.946, 2.56, 24.353], [5.442, 7.808, 24.348], [1.954, 3.386, 17.094], [0.453, 4.176, 18.744], [7.189, 6.661, 23.916], [6.797, 4.479, 18.482], [7.186, 5.406, 22.331], [5.402, 8.245, 19.092], [8.942, 9.248, 22.823], [0.196, 1.409, 23.927], [7.179, 7.107, 18.717], [9.246, 5.512, 17.516], [8.959, 8.166, 18.988], [7.198, 2.881, 22.532], [8.937, 7.81, 24.347], [5.487, 9.578, 20.712], [0.21, 7.119, 18.835], [1.94, 9.248, 22.823], [3.689, 8.131, 22.536], [1.94, 6.784, 20.458], [8.945, 1.434, 20.016], [1.94, 5.368, 24.297], [8.945, 2.561, 24.353], [8.809, 9.427, 20.642], [0.19, 6.662, 23.92], [9.774, 5.206, 14.995], [1.984, 3.055, 19.119], [5.444, 2.95, 16.677], [6.456, 1.937, 14.938], [3.212, 3.523, 15.55], [6.907, 8.328, 14.743], [8.849, 8.417, 16.801], [7.052, 9.694, 18.486], [2.201, 8.834, 17.27], [3.506, 1.792, 18.55], [1.729, 6.274, 16.93], [2.254, 10.441, 11.608], [10.396, 2.359, 10.65], [3.918, 9.779, 18.707], [1.782, 4.315, 14.862], [7.458, 5.682, 16.506], [5.455, 7.878, 16.965], [8.003, 0.179, 15.79], [6.684, 9.407, 16.435], [1.977, 9.729, 13.35], [0.155, 9.504, 18.848], [3.043, 1.502, 15.747], [4.221, 0.763, 11.964], [1.763, 8.22, 19.068], [1.957, 4.26, 20.722], [9.718, 9.458, 15.447]]}, "run_times": ["melt and quench of 2 cells with the learned potential PET-MAD, 64 runs (170 atoms): 2,543 to 5,488 s each on 4 vCPUs (AMD EPYC, Intel Xeon).", "r²SCAN relaxation, 128 runs (170 atoms): 110 to 845 s each on 16 vCPUs (AMD EPYC, Intel Xeon).", "HSE06 single point, 4 runs (170 atoms): 463 to 545 s each on 16 vCPUs (AMD EPYC)."]}